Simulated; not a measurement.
{"formula": "LaFe4Sb12", "space_group": "Im-3", "property": "relaxed structure and ground state", "method": {"name": "vdW-DF2", "program": "VASP 6.6.1", "in_general": "The crystal is relaxed with density functional theory in VASP, a plane-wave PAW code, using vdW-DF2, a nonlocal van der Waals functional, with spin. DFT starts from a learned potential's guess (PET-MAD or PET-OMat) where that lies near the starting structure, and from the starting structure too where the guess goes far. A few collinear magnetic orders are tried wherever a moment survives, and the relaxation keeps the starting symmetry unless such an order lowers it. All this is at 0 K, for perfectly ordered crystals, without zero-point energy, spin–orbit coupling or a Hubbard U. VASP gives the energies, forces and stresses, and our own optimiser moves the atoms and the cell, with the stress corrected for the finite cutoff.", "caveats": ["This functional's exchange is a GGA's, which makes a magnetic insulator's gap far too narrow, or closes it. In our test rev-vdW-DF2 gave NiCl₂ 1.0 eV, where HSE06 gave 4.2."]}, "notes": ["This functional's exchange is a GGA's, which makes a magnetic insulator's gap far too narrow, or closes it. In our test rev-vdW-DF2 gave NiCl₂ 1.0 eV, where HSE06 gave 4.2."], "structure": {"cell": {"a": 9.547}, "sites": [["La", "2a", 0, 0, 0], ["Fe", "8c", 0.25, 0.25, 0.25], ["Sb", "24g", 0, 0.1609, 0.334]], "relaxed_in": "vdW-DF2", "starting_structure": "a calculated one from the Materials Project", "before_relaxation": {"space_group": "Im-3", "cell": {"a": 9.139}, "sites": [["La", "2a", 0, 0, 0], ["Fe", "8c", 0.25, 0.25, 0.25], ["Sb", "24g", 0, 0.1626, 0.3357]]}}, "values": {"volume_Å3_per_atom": 25.59, "density_g_per_cm3": 6.96, "formation_energy_eV_per_atom": -0.024, "band_gap_eV": 0.0, "magnetic_order": "ferromagnetic", "net_spin_moment_μB_per_formula_unit": 0.98, "largest_atomic_spin_moment_μB": 0.41}, "notes_on_the_results": {"notes": ["Relaxed LaFe₄Sb₁₂: space group Im-3, 17 atoms in the primitive cell, 25.59 Å³ per atom, 6.96 g/cm³", "Neighbours: La has 12 Sb at 3.54 Å [distorted icosahedron]. Fe has 6 Sb at 2.66 Å [octahedron, angles 85 to 95°]. Sb has 2 Fe at 2.66 Å (128° apart), 2 Sb at 3.07 and 3.17 Å and 1 La at 3.54 Å.", "Formation energy: −0.024 eV per atom, from double hcp La (space group P6_3/mmc), ferromagnetic bcc Fe (space group Im-3m) and rhombohedral Sb (space group R-3m).", "Magnetism: undecided, since the lowest states are too close to rank with confidence. One has opposed spins and no net moment, and the results here are for another, which is ferromagnetic, with a net moment of 0.98 μB per formula unit (μ₀M = 0.026 T). The moments within atomic spheres, whose radii are about 0.4 of each atom's shortest bond and so grow with it, are La −0.10, Fe 0.41 μB. DFT often gives a metal weak moments that the real one lacks, so these may not be real.", "No state is clearly lower than this one, of those found from ten collinear starts. On the structure relaxed from parallel spins, rougher runs with fewer k-points give the states these energies in meV per Fe, by the share of Fe–Fe pairs that are opposed: parallel, 0; half at 4.77 Å (0.3 to 0.6 μB on Fe), +0.1; all at 4.77 Å (0.7 μB on Fe), +0.2; 1/3 at 4.77 Å (0.7 μB on Fe), +0.4. With each relaxed and with the full k-points, the best other state lies 1.4 meV per Fe lower. That is within these runs' error, and here parallel spins are shown. The list leaves out further states, from +6.3 up.", "Band gap (vdW-DF2): none, so it is a metal. The density of states at the Fermi level, averaged over about 0.1 eV, is 0.50 per eV per atom. Its spin polarisation is 100%, in favour of the minority spin. It is on the verge of being a half-metal, and isn't counted as one: the majority spin has a gap of 0.32 eV, with the Fermi level within 0.05 eV of its lower edge."]}, "run_times": {"this_calculation": ["VASP, vdW-DF2 single point, 19 runs: from 2.0 min (17 atoms, 4×4×4 k-mesh, light settings) to 7.2 h (34 atoms, 54 k-points, spin-polarised) on 32 vCPUs, summing to 27 h.", "The learned potential PET-OMat, finite-difference Hessian to precondition DFT's relaxation, 4 runs: from 9 s (17 atoms) to 13 s (34 atoms) on 4 vCPUs (AMD EPYC), summing to 42 s.", "VASP, vdW-DF2 relaxation, 3 runs (spin-polarised): from 14 min (17 atoms, 4×4×4 k-mesh, 4 steps) to 8.9 h (34 atoms, 3×3×3 k-mesh, 9 steps) on 32 vCPUs (AMD EPYC), summing to 14 h.", "VASP, vdW-DF2 relaxation, unfinished (34 atoms, 54 k-points, spin-polarised): 5.0 h on 32 vCPUs (AMD EPYC).", "VASP, vdW-DF2 single point with band energies (17 atoms, 108 k-points, bands at 43 k-points, spin-polarised): 21 min on 32 vCPUs (AMD EPYC).", "Together these used 1482 vCPU-hours."]}}